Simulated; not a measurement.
{"formula": "MnRu3Al2", "space_group": "Cmmm", "property": "relaxed structure and formation energy", "method": {"name": "r²SCAN", "program": "dft", "known_error": "On magnetic metals in our tests, it missed measured formation enthalpies by 0.08 eV per atom and volumes by 2% on average. Its competing phases and elements may have used any of our builds. Put on one zero, their energies agreed within 0.13 meV per atom in nine of ten, but about one magnetic run in fifty ended in another state."}, "notes": ["A learned potential took the relaxation's first steps, and DFT finished it. No distortion of lower symmetry was looked for, except any that an order of spins or orbitals brings, so the crystal may be unstable against one.", "The hull is built from a list of measured and predicted phases of these elements, in the same method. Most of those were relaxed by a learned potential and then loosely by DFT, which in a few left the potential's cell as it was.", "In our tests the cohesive energies of 22 transition metals missed by 0.4 eV per atom on average, and a compound carries its elements' errors in proportion.", "The states at the Fermi level are averaged over about 0.1 eV.", "A label such as Ru1 counts that element's sites, in the structure's order.", "The formation energy is relative to antiferromagnetic δ-Mn (lower in r²SCAN than its usual form), hcp Ru and fcc Al.", "Our list of phases has no other structure of this formula, so none was compared.", "r²SCAN can give a metal moments that are too large, or that the real one lacks, and can choose the wrong order."], "caution": "Some of these results are doubtful; see the notes after them.", "values": {"formation_energy_eV_per_atom": -0.548, "energy_above_hull_meV_per_atom": 20, "cohesive_energy_eV_per_atom": 5.43, "band_gap_eV": 0.0, "states_at_fermi_level_per_eV_per_atom": 0.51, "unenhanced_sommerfeld_coefficient_mJ_per_K2_per_mol_of_atoms": 1.19, "density_g_per_cm3": 8.6, "volume_Å3_per_atom": 13.26, "magnetic_order": "ferromagnetic", "kind_of_order_is_decided_in_this_method": false, "net_moment_μB_per_formula_unit": 2.45, "dimensions_of_bonding": 3, "is_polar": false, "nearest_neighbours_Å": {"Ru–Al": 2.56, "Mn–Ru": 2.57}, "neighbours": {"Mn": "8 Ru (4 at 2.57 and 4 at 2.58 Å), 4 Al at 2.96 Å and 2 Mn at 2.99 Å", "Ru1": "4 Al at 2.56 Å, 4 Mn at 2.58 Å and 6 Ru (4 at 2.97 and 2 at 2.99 Å)", "Ru2": "2 Mn at 2.57 Å, 6 Al (4 at 2.58 and 2 at 2.61 Å) and 6 Ru (2 at 2.97 and 4 at 2.99 Å)", "Al": "8 Ru (2 at 2.56, 4 at 2.58 and 2 at 2.61 Å), 2 Mn at 2.96 Å and 4 Al (2 at 2.99 and 2 at 3.02 Å)"}, "lowest_mixture_of_other_formulas": [{"formula": "MnRu4Al3", "space_group": "P4/mmm", "share_of_atoms": 0.667, "formation_energy_eV_per_atom": -0.609, "structure_is_by_analogy": true}, {"formula": "Ru2MnAl", "space_group": "Fm-3m", "share_of_atoms": 0.333, "formation_energy_eV_per_atom": -0.486, "structure_is_from": "the Materials Project"}], "energy_above_that_mixture_meV_per_atom": 20}, "structure": {"cell": {"a": 4.214, "b": 12.619, "c": 2.992}, "sites": [["Mn", "2a", 0, 0, 0], ["Ru", "2c", 0.5, 0, 0.5], ["Ru", "4j", 0, 0.1658, 0.5], ["Al", "4i", 0, 0.3357, 0]], "relaxed_in": "r²SCAN", "before_relaxation": {"source": "a calculated one from the Alexandria database", "space_group": "Cmmm", "cell": {"a": 4.232, "b": 12.674, "c": 3.014}, "sites": [["Mn", "2a", 0, 0, 0], ["Ru", "2c", 0.5, 0, 0.5], ["Ru", "4j", 0, 0.1651, 0.5], ["Al", "4i", 0, 0.3354, 0]]}}, "notes_on_the_results": {"notes": ["The magnetic order is undecided, since the lowest states are too close to rank with confidence."]}, "run_times": {"relaxation_and_ground_state": ["The learned potential PET-OMat, first guess at the structure, which DFT may not use (6 atoms): 9 s on 4 vCPUs (AMD EPYC).", "r²SCAN single point, 8 runs (6 atoms, spin-polarised): from 10 s (120 k-points) to 27 s (1,080 k-points) on 4 vCPUs, summing to 2.2 min.", "r²SCAN single point, 9 runs (spin-polarised): from 6 s (12 atoms, 320 k-points, light settings) to 23 s (24 atoms, 192 k-points, light settings) on 16 vCPUs (AMD EPYC), summing to 2.0 min.", "r²SCAN relaxation, 4 runs (spin-polarised): from 7 s (6 atoms, 486 k-points, 5 steps) to 31 s (12 atoms, 594 k-points, 4 steps) on 16 vCPUs (AMD EPYC), summing to 76 s.", "r²SCAN single point with band energies (6 atoms, 1,188 k-points, bands at 432 k-points, spin-polarised): 14 s on 16 vCPUs (AMD EPYC).", "Together these used 65 vCPU-minutes."]}}